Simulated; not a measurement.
{"material": "amorphous Ni₄₄Ta₃₁B₁₈P₇", "nominal_atomic_percent": {"B": 18.0, "Ni": 44.0, "P": 7.0, "Ta": 31.0}, "how_its_cells_were_made": "The learned potential PET-MAD-S 1.6 cooled 6 melts of about 100 atoms (starting temperature 4200 to 4500 K) at 110 to 120 K/ps, with its pressure corrected to DFT's, to 45% of their starting temperature, and then to 300 K in a few ps. VASP, in r²SCAN at one k-point, without spin, then relaxed each glass's atoms and volume at 0 K. So fast a quench leaves more disorder than a real glass has, and the composition may really crystallise or unmix.", "cell": "Number 3 of 6. One cell's values scatter about the glass's.", "atoms_in_the_cell": {"B": 18, "Ni": 44, "P": 7, "Ta": 31}, "structure": {"method": "A learned potential's quench, relaxed in r²SCAN by VASP.", "cubic_cell_side_angstrom": 10.668, "positions_angstrom": {"B": [[0.42, 2.96, 5.91], [6.89, 5.85, 2.69], [3.03, 5.36, 9.06], [3.63, 6.17, 1.43], [8.2, 4.77, 2.4], [6.37, 3.14, 5.07], [7.71, 9.1, 1.83], [1.76, 8.9, 0.85], [6.53, 1.89, 6.29], [1.03, 9.28, 2.31], [7.32, 0.42, 9.94], [8.57, 5.46, 5.86], [3.71, 2.12, 8.27], [5.12, 2.8, 0.45], [1.09, 6.35, 3.76], [9.09, 1.42, 3.16], [1.72, 10.09, 3.76], [10.66, 6.13, 0.22]], "Ni": [[8.6, 10.03, 3.72], [0.43, 3.27, 9.29], [0.27, 8.03, 10.37], [10.46, 5.81, 5.15], [0.2, 2.46, 3.74], [4.55, 7.35, 4.75], [10.04, 8.79, 8.38], [7.59, 1.48, 4.5], [8.6, 0.44, 1.31], [5.14, 1.52, 4.63], [6.16, 9.95, 8.65], [7.53, 6.18, 7.45], [2.57, 7.25, 0.07], [1.54, 4.25, 4.82], [0.04, 0.24, 2.91], [8.48, 9.04, 10.29], [4.56, 8.46, 9.83], [9.33, 6.6, 9.25], [2.19, 6.71, 5.28], [4.11, 4.12, 1.49], [2.36, 9.84, 9.94], [0.53, 6.99, 7.09], [8.55, 2.93, 1.81], [3.96, 3.51, 9.71], [4.45, 1.65, 2.01], [8.65, 1.9, 6.8], [4.9, 5.81, 3.0], [3.72, 10.54, 3.64], [4.5, 5.92, 10.35], [8.59, 0.11, 8.44], [7.26, 3.82, 6.85], [4.76, 3.12, 6.55], [3.89, 5.41, 6.06], [3.11, 6.97, 7.91], [1.01, 5.76, 9.05], [8.56, 6.11, 3.88], [4.17, 9.69, 1.34], [9.75, 9.02, 1.73], [2.14, 1.77, 9.92], [6.63, 1.67, 0.7], [2.47, 5.38, 2.81], [9.43, 4.57, 0.09], [6.38, 9.79, 0.4], [0.8, 7.14, 1.85]], "P": [[2.05, 3.11, 2.62], [7.76, 4.61, 8.97], [3.45, 9.22, 8.12], [7.87, 8.64, 8.05], [10.32, 1.52, 8.15], [0.39, 9.17, 6.58], [5.14, 9.47, 4.9]], "Ta": [[7.24, 10.3, 6.13], [10.53, 4.82, 2.45], [5.67, 7.66, 1.49], [2.95, 8.03, 2.88], [4.46, 0.65, 10.07], [6.99, 8.05, 3.86], [10.23, 0.53, 5.44], [0.08, 8.37, 4.14], [6.33, 3.31, 2.85], [1.91, 4.57, 0.32], [4.62, 0.45, 6.85], [8.83, 7.78, 5.99], [2.22, 0.51, 1.58], [1.85, 0.52, 7.68], [6.23, 2.18, 8.63], [6.68, 7.11, 9.62], [3.97, 3.71, 4.19], [5.2, 5.08, 8.07], [8.71, 2.31, 9.91], [5.44, 7.9, 7.01], [0.14, 2.28, 1.16], [6.18, 10.67, 2.79], [2.28, 1.58, 4.97], [6.33, 5.46, 5.14], [10.64, 10.59, 10.32], [8.91, 3.57, 4.66], [6.65, 4.71, 0.51], [2.65, 9.15, 5.68], [8.56, 6.93, 1.29], [9.91, 4.51, 7.46], [2.27, 3.81, 7.38]]}}, "density": {"method": "The volume that VASP's r²SCAN gave after the learned potential's quench.", "known_error": "Against 31 measured amorphous metals it was 3% high on average, and its root-mean-square error in a change was 9%.", "g_per_cm3": 11.8}, "resistivity": {"method": "Calculated by the Kubo–Greenwood formula, in r²SCAN without spin, by our plane-wave PAW DFT code, at 500 eV on a shifted 3×3×3 mesh. The formula's delta function is broadened to a half-width of 0.1 eV at 1/e of its height. The conductivity is averaged over the axes. The structure is VASP's relaxed one, with no thermal motion, so the temperature enters only by the Fermi function. Spin–orbit coupling, localisation beyond the cell, and a real sample's impurities, voids and surfaces are left out.", "known_error": "It narrowly missed our bar on 93 measured amorphous metals with under 40% of Mn, Fe and Co. It was about 10% low on average, and the root-mean-square error of the logarithm was 26% (32% among films), against 53% for one constant. By a split made afterwards, the 71 that are based on transition metals give 21% against 28%, with 83% of clearly different pairs in the right order, where our bar is 85%. All ten that measure over 300 µΩ cm came out at 0.4 to 0.7 of that. Only one of the 93 held nitrogen, and none was a boride or phosphide of an early transition metal.", "at_300_k_microohm_cm": 167.0, "at_other_broadenings_microohm_cm": {"0.05 eV": 173.0, "0.2 eV": 167.0, "0.4 eV": 173.0}, "notes_on_the_results": {"cautions": ["Among the checked alloys that were calculated at 100 to 200 µΩ cm, one constant did as well as this method (22%), so a small difference from another such alloy may not be real."]}}, "density_of_states": {"method": "Our sums over the same levels, in r²SCAN without spin, by our plane-wave PAW DFT code, each broadened by exp(−x²/s²) with s = 0.15 eV, and counting both spins.", "known_error": "It wasn't checked against measurements. A measured Sommerfeld coefficient is larger than the bare one, by the electrons' coupling to vibrations and spins.", "at_the_fermi_level_per_ev_and_atom": 0.64}, "run_times": ["r²SCAN ground state and Kubo–Greenwood sums in our DFT code (100 atoms): 207 s on 16 vCPUs (AMD EPYC)."]}